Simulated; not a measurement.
{"formula": "Li4ThSe4", "space_group": "C2/m", "property": "orbital make-up of the electronic states", "method": {"name": "r²SCAN, with Löwdin's projections of the states", "program": "our DFT code", "known_error": "In our tests on 61 crystals, our DFT code and VASP agreed within 0.05 eV on a centre and 1 point on a share nine times in ten, but another choice of orbitals often changes a share by 10 to 60% of itself, and typically moves a centre by 0.1 eV, or by 0.3 for an early metal's d and 0.7 for a metal's p."}, "notes": ["Our DFT code projects the states on free atoms' orbitals, made orthogonal by Löwdin's method, and our own script averages over energy, so counts and shares are approximate.", "A shell's centre is the mean energy of the middle 80% of its filled states, over all its element's atoms, and its marks are the means around their 10% and 90% points. Its count includes its share of the bonds, so a formally empty shell has one too.", "Energies are from the valence-band top, and states are counted down to −12 eV, or −17 for Th 6d and Se 4p. A shell may have gaps between its marks, so its centre is a mean and needn't be a level. Weight in a distant band can pull a mark far out, and the centre too.", "The shares of the highest filled and the lowest empty state are means over any states that are degenerate with them. Those within 0.3 eV can differ, since a flatter band nearby can outweigh that state.", "In reality the 5f states of Th are much changed by spin–orbit coupling and by correlation, which are left out, so their figures are only a rough guide.", "The rest of the states lies in shells that aren't named, such as most elements' outer s, or in no orbital, as between the atoms. Most metals' empty p shells aren't projected on, so their neighbours' counts and shares take in part of that weight.", "The d shell of Th is wide enough to take in part of the neighbours' states, so its weight in the filled states can be too high.", "The f shell of Th is empty in the free atom, so its count is mixed in from other states, and its weight in the filled states depends much on the projection.", "r²SCAN puts the empty f levels of Th too low, so their share of the lowest empty states can be too high.", "These states are calculated without spin–orbit coupling, which would split Se 4p, Th 5f and Th 6d.", "The remaining notes are on the crystal's structure and ground state.", "The gap in r²SCAN is typically 20 to 30% too narrow, by our tests."], "structure": {"cell": {"a": 13.313, "b": 4.153, "c": 9.954, "beta": 125.91}, "sites": [["Li", "4i", 0.2046, 0, 0.811], ["Li", "4i", 0.3446, 0, 0.624], ["Th", "2a", 0, 0, 0], ["Se", "4i", 0.2408, 0, 0.313], ["Se", "4i", 0.4185, 0, 0.1226]], "relaxed_in": "r²SCAN", "starting_structure": "a calculated one from the Alexandria database"}, "values": {"filled_shells": {"Th 6d": {"electrons_per_atom": 2.4, "centre_eV": null, "lower_mark_eV": null, "upper_mark_eV": -1.0}, "Th 5f": {"electrons_per_atom": 0.7, "centre_eV": -0.89, "lower_mark_eV": -3.7, "upper_mark_eV": -0.2}, "Se 4p": {"electrons_per_atom": 4.9, "centre_eV": -1.38, "lower_mark_eV": -2.6, "upper_mark_eV": -0.3}}, "shares_within_0.3_eV_of_the_valence_band_top_percent": {"Se 4p": 90, "Th 5f": 6, "Th 6d": 1, "the rest": 3}, "shares_within_0.3_eV_of_the_conduction_band_bottom_percent": {"Th 6d": 70, "Se 4p": 13, "Th 5f": 9, "the rest": 8}, "shares_of_the_highest_filled_state_percent": {"Se 4p": 87, "Th 5f": 10, "the rest": 2}, "shares_of_the_lowest_empty_state_percent": {"Th 6d": 77, "Se 4p": 12, "the rest": 11}}, "ground_state": {"method": "r²SCAN", "program": "our DFT code", "energy_above_hull_meV_per_atom": 30, "magnetic_order": "none"}, "notes_on_the_results": {"notes": ["Part of Th 6d lies far down, among the s bands, which pull its lower mark down to −11.1 eV, and can pull its centre too, which comes out at −2.95 eV, so neither is given as a value."]}, "run_times": {"this_property": ["Our DFT code, r²SCAN single point with density of states (9 atoms, 7×7×7 k-mesh, 15×15×15 k-mesh for the density of states): 77 s on 16 vCPUs (Intel Xeon)."]}}